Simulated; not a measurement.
{"formula": "HfCu4Zn8", "space_group": "I4/mmm", "property": "optical response and colour of a metal", "method": {"name": "r²SCAN", "program": "dft", "known_error": "In our tests on 21 metals, its reflectance near 633 nm missed the measured one by 4 percentage points in the median, but by 19 to 28 in copper, TiN and AuAl₂, and in an earlier test by 38 in VN."}, "notes": ["The spectrum is that of independent particles, without local fields or spin–orbit coupling. The free electrons' damping isn't calculated, but taken as 0.1 eV. The transitions between bands are smeared by 0.1 eV, and their lifetimes, which would smooth peaks and dips, are left out.", "A reflectance is a flat surface's at normal incidence, and the colour is that of its mirror reflection in daylight. They and ε are means over polarisations. The film is free-standing and has that mean ε, and the sunlight is AM1.5G. The sphere is far smaller than the wavelength, and a value for a range is a mean over photon energy. The dip is the lowest clear local minimum from 390 to 750 nm, and its place is only rough.", "r²SCAN puts the filled d bands of Cu too high, so any transitions from them begin too low, in a true metal by some tenths of an eV.", "The lowest plasmon is taken as the first energy at which ε₁ rises through zero with an ε₂ under 2, or under 5 if that zero is sharp. The strongest peak of energy loss can lie far higher. Over 8 eV ε₁ often grazes zero, so the plasmon can be many eV wide, and another zero could have counted. Its energy hasn't been tested against measurement."], "structure": {"cell": {"a": 8.53, "c": 4.867}, "sites": [["Hf", "2a", 0, 0, 0], ["Cu", "8f", 0.25, 0.25, 0.25], ["Zn", "8i", 0.3452, 0, 0], ["Zn", "8j", 0.2864, 0.5, 0]], "relaxed_in": "r²SCAN", "starting_structure": "a calculated one from the Alexandria database"}, "values": {"unscreened_plasma_energy_of_free_electrons_eV": 4.74, "least_unscreened_plasma_energy_over_polarisations_eV": 4.5, "polarisation_of_plasmon_and_onset": "along c", "lowest_plasmon_eV": 13.36, "interband_onset_eV": null, "reflectance_percent": {"450 nm": 48, "550 nm": 57, "633 nm": 69, "650 nm": 69}, "permittivity_at_633_nm": {"ε1": -12, "ε2": 15}, "dip_in_reflectance": {"wavelength_nm": 460, "reflectance_percent": 48}, "interband_ε2": {"0.5 eV": 170, "0.75 eV": 76, "1 eV": 41, "1.25 eV": 33, "1.5 eV": 25, "2 eV": 14, "3 eV": 14, "5 eV": 7.2}, "plasmonic_quality_−ε1/ε2_at_633_nm": 0.82, "colour_CIELAB": {"L*": 81, "a*": 7, "b*": 10, "C*": 12}, "sunlight_absorbed_by_an_opaque_piece_percent": 32, "daylight_through_a_10_nm_film_percent": 33, "width_of_hyperbolic_range_eV": 0.0, "absorption_of_a_small_sphere_in_water_um2_per_um3": {"400 to 700 nm": 18, "700 to 1350 nm": 3.7}, "mean_interband_ε2_from_800_to_2500_nm": 59}, "ground_state": {"method": "r²SCAN", "program": "dft", "energy_above_hull_meV_per_atom": 7, "magnetic_order": "none"}, "notes_on_the_results": {"notes": ["The free electrons' plasma energy is 4.74 eV (4.5 across c and 5.2 along c). The plasmon is given for light polarised along c, where the crystal conducts best. That polarisation's ε₁ first rises through zero at 3.58 eV, but with an ε₂ of 11 that is too damped to count as a plasmon. The lowest zero that is sharp, or has little loss, is the plasmon at 13.36 eV.", "Up to 8 eV, the mean ε₂ of the transitions between bands has a local peak of 16 at 3.7 eV. For light polarised along c, the ε₂ of the transitions between bands is already over 1 at 0.3 eV, the lowest energy that is looked at, so no onset is given. A clear window, in which it stays under 1 just above the plasmon, is looked for only where the plasmon lies under 5 eV.", "At 633 nm, depending on the polarisation, it reflects 66% across c and 73% along c, a contrast of 7 points.", "The absorption of a small sphere of it in water has no strong, clear peak between 0.5 and 5 eV, but rises to 67 μm² per μm³ by 5 eV. The sphere's plasmon needs ε₁ near −3.5 and a small ε₂.", "From 2.41 eV to 3.29 eV, ε₁ is negative for one polarisation and positive for another, and that is the widest of several such stretches. But to count as hyperbolic it has to be larger in size than ε₂ in both, and no such range is 0.05 eV wide. Within that stretch it comes nearest at 2.72 eV, where ε is 2.3 + 15i across c and −3.3 + 9.8i along c."]}, "run_times": {"this_property": ["r²SCAN single point with independent-particle optics (13 atoms, 360 k-points, 163 bands, k·p interpolation between the k-points): 1.9 min on 4 vCPUs (AMD EPYC)."]}}